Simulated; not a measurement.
{"formula": "Sr2FeZrO6", "space_group": "Fm-3m", "property": "altermagnetism and spin splitting", "method": {"name": "r²SCAN+U (U = 2.5 eV on Fe)", "program": "dft", "known_error": "Its classing of a given order agreed with a second analysis for all 137 antiferromagnets in our tests, so it is as sure as the calculated order and structure."}, "notes": ["The remaining notes are on the crystal's structure and ground state.", "r²SCAN+U can choose the wrong magnetic order, or give one to a crystal that really has none."], "caution": "The crystal's structure or ground state is in some doubt; see the notes after the results.", "structure": {"cell": {"a": 7.987}, "sites": [["Sr", "8c", 0.25, 0.25, 0.25], ["Fe", "4a", 0, 0, 0], ["Zr", "4b", 0.5, 0.5, 0.5], ["O", "24e", 0.2422, 0, 0]], "relaxed_in": "r²SCAN+U (U = 2.5 eV on Fe)", "starting_structure": "a calculated one from the Materials Project"}, "values": {"is_altermagnet": false, "largest_spin_moment_within_a_sphere_μB": 3.55}, "ground_state": {"method": "r²SCAN+U", "program": "dft", "energy_above_hull_meV_per_atom": 53, "magnetic_order": "antiferromagnetic"}, "notes_on_the_results": {"notes": ["In the calculated order, spins are opposed in 2/3 of the Fe–Fe pairs at 5.65 Å and in none at 7.99 Å. The real crystal's pattern can be another.", "It isn't an altermagnet, since a translation takes one spin's atoms to the other's, which makes the two spins' bands the same at every k-point. None of the orders that were searched is one.", "The remaining notes are on the crystal's structure and ground state.", "The Fe ions lie on a symmetry axis and, by a rough count from the net moment, may have their d level partly filled, and no run started from a Jahn–Teller distortion that alternates from ion to ion. So r²SCAN+U could have missed a gap that needs such a distortion, or an order of the orbitals or charges.", "The crystal comes out as a metal with its U, which suits insulators: a U favours moments, and an order of charges or orbitals that would open a gap can be missed."]}}